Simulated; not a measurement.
{"formula": "AgCu(BF4)2", "space_group": "P-3m1", "property": "electric field gradients and quadrupole couplings", "method": {"name": "r²SCAN", "program": "dft", "known_error": "In our tests on 74 crystals, 83 quadrupole couplings of various elements lay typically 10% from the measured ones, and within 25% four times in five, though small ones can be far off."}, "notes": ["The gradients are for atoms at rest. Vzz is the tensor's principal value of largest size. A coupling is the size of eQVzz/h, for the isotope's tabulated quadrupole moment Q (Stone, IAEA, INDC(NDS)-0833, 2021). A site's number counts its element's sites in the structure's order.", "The remaining notes are on the crystal's structure and ground state.", "r²SCAN puts Cu's and Ag's filled d levels too high, so such a compound's gap is typically 1 to 2 eV too narrow, and can close."], "structure": {"cell": {"a": 5.101, "c": 7.027}, "sites": [["Ag", "1a", 0, 0, 0], ["Cu", "1b", 0, 0, 0.5], ["B", "2d", "1/3", "2/3", 0.2135], ["F", "2d", "1/3", "2/3", 0.0163], ["F", "6i", 0.1833, 0.8167, 0.2811]], "relaxed_in": "r²SCAN", "starting_structure": "a calculated one from the Alexandria database"}, "values": {"sites": {"Ag": {"Vzz_1e21_V_per_m2": -3.48, "asymmetry": 0.0}, "Cu": {"Vzz_1e21_V_per_m2": -1.11, "asymmetry": 0.0, "Vzz_axis": "along c", "isotope": "63Cu", "quadrupole_coupling_size_MHz": 5.91, "highest_NQR_line_MHz": 2.95}, "B": {"Vzz_1e21_V_per_m2": -0.26, "asymmetry": 0.0, "isotope": "11B", "quadrupole_coupling_size_MHz": 0.258, "highest_NQR_line_MHz": 0.129}, "F1": {"Vzz_1e21_V_per_m2": 14.1, "asymmetry": 0.0}, "F2": {"Vzz_1e21_V_per_m2": 15.5, "asymmetry": 0.23}}}, "ground_state": {"method": "r²SCAN", "program": "dft", "energy_above_hull_meV_per_atom": 65, "magnetic_order": "none"}, "notes_on_the_results": {"notes": ["By Löwdin's projections, Cu's d orbitals hold 9.97 electrons, and dxy + dx²−y² − (dxz + dyz)/2 − dz² is +0.01, with z along the axis of Vzz. These counts move charge from anions to cations, so they compare only between sites with like neighbours, and to about 0.03 electron. A positive imbalance makes Vzz more positive, but uneven p orbitals, which aren't counted, often outweigh it."]}, "run_times": {"this_property": ["r²SCAN single point with electric field gradients (12 atoms, 288 k-points): 10 s on 4 vCPUs (AMD EPYC).", "r²SCAN single point (12 atoms, 288 k-points): 15 s on 4 vCPUs (AMD EPYC).", "Together these used 1.7 vCPU-minutes."]}}